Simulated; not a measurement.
{"formula": "CuGa3As2Se2", "space_group": "P-4m2", "property": "point defect", "of": {"defect": "Se on As's site"}, "method": {"name": "DD-RSH-CAM supercell at one k-point, with the atoms held where r²SCAN left them after a search in PBEsol, and corrected for its size", "program": "VASP 6.6.1, with our DFT code for the band gap and the permittivities, and pydefect 0.10.1 for the correction", "known_error": "This sort of defect wasn't checked systematically, but donors' levels deeper than 0.1 eV were 0.4 eV from measured ones on average, and anion vacancies' 0.2 eV."}, "notes": ["Those differ slightly, which adds to the error of any difference between the runs, and can by itself fail a check.", "Charges from +1 to −1 were calculated, in a supercell of 64 atoms whose images lie 11.2 Å apart. There, at one mean-value k-point, away from Γ, VASP relaxed nine defect structures with PBEsol, and then, with r²SCAN, the best at each charge that the defect held. A relaxation stops, often at its first step in the second functional, once it is predicted to gain under 4 meV more in the first or 8 meV in the second, and that gain is counted. One that runs out of steps may have up to 50 meV left. The size correction (after Kumagai and Oba) uses a static permittivity of 11.5 to 12.3 by axis, from our DFT code's perturbation theory with r²SCAN. That functional gives this crystal a direct gap of only 0.30 eV, so the permittivity is a rough one, from a coarse k-mesh that avoids the points of high symmetry.", "A shallow level's depth isn't the hybrid's own, since the model takes its mass and permittivity from the study in r²SCAN.", "The remaining notes are on the crystal's structure and ground state.", "r²SCAN puts Cu's and Ag's filled d levels too high, so such a compound's gap is typically 0.6 to 1.1 eV too narrow, and can close."], "caution": "Some of these results are doubtful; see the notes after them.", "structure": {"cell": {"a": 3.976, "c": 11.282}, "sites": [["Cu", "1a", 0, 0, 0], ["Ga", "1d", 0, 0, 0.5], ["Ga", "2f", 0.5, 0.5, 0.2484], ["As", "2g", 0, 0.5, 0.3737], ["Se", "2g", 0, 0.5, 0.8801]], "relaxed_in": "r²SCAN", "starting_structure": "a calculated one, made by putting other elements into a structure from the Materials Project or the Crystallography Open Database and relaxing it with the learned potential PET-OMat"}, "values": {"host_band_gap_eV": 1.29, "stable_charges": [1, 0], "transition_levels": [{"charges": "+1/0", "above_valence_band_eV": 1.29, "below_conduction_band_eV": 0.0, "kind": "shallow donor"}]}, "ground_state": {"method": "r²SCAN", "program": "our DFT code", "energy_above_hull_meV_per_atom": 9, "magnetic_order": "none"}, "notes_on_the_results": {"notes": ["VASP then ran DD-RSH-CAM on three of the defect's structures and on the perfect cell, with the atoms held. Those are the states that were stable in r²SCAN or might become so, and the hybrid hasn't tested any other charge. The valence-band top is the perfect cell's highest level, moved by r²SCAN's step from its k-point to the true top, and the gap of 1.3 eV is DD-RSH-CAM's by our DFT code. DD-RSH-CAM's share of exact exchange falls from 100% at short range to 9% at long range, which is the inverse of the crystal's electronic permittivity, and is half way between at 0.4 Å. In our tests DD-RSH-CAM gives Cu₂O its measured gap, but makes those of CuCl, CuBr and CuI 0.5 to 0.8 eV too wide.", "As the Fermi level rises through the gap, the defect's charge goes from +1 to 0. (+1/0) is shallow: no deeper state of its electron was found, and a hydrogen-like model with a calculated band mass of 0.083 free-electron masses binds it by under 0.01 eV. No negative state was found to be stable in the gap.", "Counting from the valence-band top, the study from r²SCAN's energies, in HSE06's gap of 1.0 eV, has (+1/0) shallow, under 0.01 eV from the conduction-band bottom by a hydrogen-like model.", "At a charge of +1, it has 4 Ga at 2.54 Å, where As had 4 Ga at 2.44 Å.", "In DD-RSH-CAM some of the charge is in a band at a charge of 0, so that state is left out.", "At a charge of −1 the extra electrons spread widely from each of the search's usual starting structures that settled in PBEsol, whose conduction band lies too low. So four distorted starting structures were relaxed again at a k-point where that band lies 0.74 eV higher. The lowest structure that kept those electrons localised was relaxed in r²SCAN at the usual k-point, and kept them there too.", "These further numbers aren't settled. A state at a charge of 0 isn't counted, since some of the charge is in a band. If it is counted, then by DD-RSH-CAM's own states, at +1, 0 and −1, (+1/0) lies 0.43 eV inside the conduction band. The energy of so spread an electron depends on the cell. At its one k-point, the perfect crystal's lowest empty level lies 0.78 eV above the conduction-band bottom, and the electron gains up to 0.15 eV by exchange with itself.", "With so narrow a gap in r²SCAN the bands are far from parabolic, so the band mass is rough, and so is a shallow level's depth. Only the nearest neighbours are listed, so longer bonds may be left out."]}, "run_times": {"this_property": ["Our DFT code, r²SCAN DFPT permittivity and Born charges with their ground state (8 atoms, 200 k-points, 1,600-point k-mesh for the density and further k-points of its own for the field's response): 45 s on 16 vCPUs (AMD EPYC).", "Our DFT code, RPA@r²SCAN dielectric matrix at one q-point with its ground state (8 atoms, 4 k-points, 744 empty bands, 150 eV screening cutoff): 13 s on 16 vCPUs (AMD EPYC).", "Our DFT code, DD-RSH-CAM single point (8 atoms, 147 k-points): 80 s on 16 vCPUs (AMD EPYC).", "Our DFT code, DD-RSH-CAM's screened stand-in single point with band energies (8 atoms, 147 k-points, bands at 2 k-points): 1.8 min on 16 vCPUs (AMD EPYC).", "Our DFT code, r²SCAN single point (8 atoms, 50 k-points): 9 s on 4 vCPUs (AMD EPYC).", "Our DFT code, HSE06 single point with band energies, 2 runs (8 atoms, 147 k-points): 71 s (bands at 2 k-points) and 2.4 min (bands at 5 k-points) on 16 vCPUs (AMD EPYC).", "Our DFT code, HSE06 single point (8 atoms, 147 k-points): 47 s on 16 vCPUs (AMD EPYC).", "Our DFT code, r²SCAN single point with band energies (8 atoms, 150 k-points, bands at 4 k-points): 14 s on 4 vCPUs (AMD EPYC).", "Our DFT code, r²SCAN DFPT permittivity and Born charges with their ground state (8 atoms, 50 k-points): 4.5 min on 4 vCPUs (AMD EPYC).", "Our DFT code, r²SCAN DFPT Γ-point phonons with their ground state (8 atoms, 50 k-points): 24 min on 4 vCPUs (AMD EPYC).", "pydefect, finite-size charge corrections, 11 runs: 2 to 3 s each on 4 vCPUs, summing to 23 s.", "Its runs, timed or not, include those on the perfect crystal, and the semilocal search for the defect's structures."]}}